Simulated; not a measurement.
{"formula": "CaCo4O8", "space_group": "C2/m", "property": "band gap and magnetic moments under pressure", "method": {"name": "r²SCAN+U (U = 2.3 eV on Co), from cells of slightly less and more volume with the shape and atoms relaxed, at 0 K", "program": "dft", "known_error": "In our tests of r²SCAN on nine mostly stiff crystals without moments, the gap's dE/d ln V was on average 1.0 eV from the measured one and its dE/dP 7 meV per GPa, though a soft crystal's error per GPa can be many times that, and those tests say nothing of a magnet's slopes."}, "notes": ["The remaining notes are on the crystal's structure and ground state.", "In our tests on oxides, the gap in r²SCAN with a U missed measured ones by 0.5 eV on average, and was about as often too wide as too narrow.", "r²SCAN+U can choose the wrong magnetic order, or give one to a crystal that really has none.", "With a U, an order of the d orbitals can distort a crystal far more than it really does."], "caution": "Some of these results are doubtful; see the notes after them.", "values": {"gap_slope_with_pressure_meV_per_GPa": null, "gap_slope_with_log_volume_eV": null, "least_direct_gap_slope_with_log_volume_eV": 0.97, "log_moment_slope_with_log_volume": 1.48, "hydrostatic_bulk_modulus_GPa": 93.9}, "structure": {"cell": {"a": 9.686, "b": 5.616, "c": 6.324, "beta": 119.72}, "sites": [["Ca", "2a", 0, 0, 0], ["Co", "2c", 0, 0, 0.5], ["Co", "2d", 0, 0.5, 0.5], ["Co", "4f", 0.25, 0.25, 0.5], ["O", "4i", 0.2252, 0, 0.6719], ["O", "4i", 0.2728, 0, 0.3197], ["O", "8j", 0.0284, 0.2492, 0.3217]], "relaxed_in": "r²SCAN+U (U = 2.3 eV on Co)", "starting_structure": "a calculated one from the Materials Project"}, "ground_state": {"method": "r²SCAN+U", "program": "dft", "energy_above_hull_meV_per_atom": 38, "band_gap_eV": 1.46, "magnetic_order": "antiferromagnetic"}, "notes_on_the_results": {"notes": ["With 2% less and more volume (steps of 0.02 in ln V), and the shape and atoms relaxed, in the same magnetic order, the pressure changes by +1.97 and −1.79 GPa, which is a bulk modulus of 93.9 GPa. Each 1% of volume changes a by 0.19%, b by 0.17% and c by 0.52%, and the angles too.", "The r²SCAN+U gap changes by −47 meV when squeezed and by +38 meV when stretched. Those make no single slope, as the bottom of the conduction bands moves to another k-point when stretched. The squeezed side alone gives a dE/d ln V of 2.35 eV and the stretched side 1.89, and neither counts as a result.", "The least direct gap changes by −21 meV when squeezed and by +18 meV when stretched, so its dE/d ln V is 0.97 eV and its dE/dP is −10.3 meV per GPa.", "The integral of the spin density's size, which is 0.25 μB per atom, changes by −2.88% when squeezed and by +3.05% when stretched, so d ln m/d ln V is 1.48.", "A slope of under 1 eV in the volume is within the method's error, so even its sign is unsure.", "The remaining notes are on the crystal's structure and ground state.", "The crystal's relaxation began in space group R-3m with 13 atoms in the primitive cell, and didn't keep that symmetry."]}, "run_times": {"this_property": ["r²SCAN+U relaxation in a fixed cell, 7 runs (13 atoms, 288 k-points, spin-polarised): from 33 s (1 step) to 1.7 min (5 steps) on 16 vCPUs (AMD EPYC), summing to 7.9 min.", "r²SCAN+U single point with band energies, 3 runs (13 atoms, 288 k-points, spin-polarised): from 32 s (bands at 109 k-points) to 37 s (bands at 119 k-points) on 16 vCPUs (AMD EPYC), summing to 1.7 min.", "Together these used 2.6 vCPU-hours."]}}